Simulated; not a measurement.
{"formula": "TlPdPaS3", "space_group": "Cmcm", "property": "refractive index and optical absorption", "method": {"name": "r²SCAN+rVV10 by independent particles, moved to HSE06's gap, without excitons, local fields, phonons or spin–orbit coupling", "program": "dft", "known_error": "In our tests on 54 crystals with direct gaps over 1.2 eV, it missed the refractive index measured below the gap by 3% on average, while Abbe numbers were about a quarter too high, and absorption near the edge was often only half the measured."}, "notes": ["If p, d or f levels of Tl and Pa form a band edge, spin–orbit coupling mixes them, which can brighten a weak or forbidden transition, though not one that parity forbids, and can shrink the spread between polarisations. r²SCAN+rVV10 misplaces the f levels of Pa, so the transitions from or to them are unreliable.", "The onsets share the error of HSE06's gap. In our three tests on gaps that end in an empty f level, HSE06 without spin–orbit coupling lay 0 to 1.1 eV above the measured optical gap.", "The remaining notes are on the crystal's structure and ground state.", "Few compounds of Pa have been made, so a missing competing phase is likelier than usual.", "Without spin–orbit coupling, a narrow gap in r²SCAN+rVV10 of a compound of Sb, Te, Hg or Tl can be too wide as well as too narrow.", "With spin–orbit coupling a gap in r²SCAN+rVV10 is usually too narrow, so it needn't be nearer the real one than the gap without."], "caution": "Some of these results are doubtful; see the notes after them.", "structure": {"cell": {"a": 3.99, "b": 13.522, "c": 10.253}, "sites": [["Tl", "4c", 0, 0.2521, 0.25], ["Pd", "4c", 0, 0.5555, 0.25], ["Pa", "4a", 0, 0, 0], ["S", "4c", 0, 0.9444, 0.25], ["S", "8f", 0, 0.37, 0.536]], "relaxed_in": "r²SCAN+rVV10", "starting_structure": "a calculated one from the Alexandria database"}, "values": {"refractive_index_at_long_wavelengths": 3.14, "electronic_permittivity": 9.85, "refractive_index_at_589_nm": 3.59, "refractive_index_at_589_nm_by_polarisation": {"along a": 3.42, "along b": 3.26, "along c": 4.13}, "birefringence_at_long_wavelengths": 0.412, "birefringence_at_589_nm": 0.863, "abbe_number": null, "onset_of_direct_absorption_at_1_per_μm_eV": 1.65, "onset_above_band_gap_eV": 0.39, "onset_of_direct_absorption_at_10_per_μm_eV": 1.86, "direct_absorption_at_589_nm_per_μm": 26, "efficiency_of_an_ideal_solar_cell_0.5_μm_thick_by_direct_absorption_percent": 21.8}, "ground_state": {"method": "r²SCAN+rVV10", "program": "dft", "energy_above_hull_meV_per_atom": 0, "magnetic_order": "none"}, "notes_on_the_results": {"notes": ["Every transition is moved up by 0.71 eV, which makes the least direct gap 1.53 eV, as in HSE06. The band gap in HSE06 is 1.27 eV, and without phonons nothing is absorbed between the two.", "The transition across r²SCAN+rVV10's least direct gap, at Γ, is forbidden or nearly so: its Kane energy 2|p|²/m is under 0.01 eV. The first transition at that point whose mean Kane energy is 1 eV or more lies 2.65 eV higher.", "Some polarisation reaches 1 per μm at 1.61 eV, and at 1.70 eV all of them do, a spread of 0.10 eV. By axis, it is first reached at 1.69 eV along a, 1.70 eV along b and 1.61 eV along c.", "Up to 9 eV, the mean ε₂, smoothed by 0.1 eV, has 5 peaks, of which the lowest in energy and the most prominent are 8.4 at 2.1 eV, 8.9 at 4.9 eV, 9.2 at 5.7 eV and 7.6 at 7.3 eV.", "Light of 589 nm lies above the direct gap, so the index there is the real part of a complex one, which we haven't tested and which can change fast with the wavelength. The mean index doesn't rise from 656 nm to 486, where it is 4.23 and 3.07, so it has no Abbe number.", "Sunlight (AM1.5G) offers 36.9 mA/cm² above the band gap of 1.27 eV, of which a film 500 nm thick on a mirror, with no reflection at its front, absorbs 24.7 by direct transitions. With only the radiative loss of a perfect absorber with that gap, a film's efficiency would be 21.8%.", "Spin–orbit coupling, which is left out, narrows the least direct gap by 0.19 eV, and may move the onsets by as much."]}, "run_times": {"this_property": ["HSE06 single point with band energies (12 atoms, 81 k-points, bands at 7 k-points): 5.5 min on 16 vCPUs (Intel Xeon).", "r²SCAN+rVV10 single point with independent-particle optics (12 atoms, 144 k-points, 148 bands, k·p interpolation between the k-points): 2.7 min on 4 vCPUs (Intel Xeon).", "r²SCAN+rVV10 single point with independent-particle optics (12 atoms, 144 k-points, 1 k-point for the optics, 52 empty bands): 80 s on 4 vCPUs (Intel Xeon).", "Together these used 1.7 vCPU-hours."]}}